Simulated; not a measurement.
{"formula": "LaCeAl2O6", "space_group": "P4/mmm", "property": "band gap", "method": {"name": "HSE06, without phonons or spin–orbit coupling", "program": "dft", "known_error": "We have no test on such magnets, and in our tests on 44 magnetic insulators of 3d metals HSE06 missed the measured gap by 0.7 eV on average."}, "notes": ["The remaining notes are on the crystal's structure and ground state.", "r²SCAN+U can choose the wrong magnetic order, or give one to a crystal that really has none."], "caution": "Some of these results are doubtful; see the notes after them.", "values": {"band_gap_eV": 3.32, "gap_type": "direct", "valence_top_at": "Γ", "conduction_bottom_at": "Γ", "least_direct_gap_eV": 3.32, "sizes_of_the_largest_moments_within_atomic_spheres_μB": {"Ce": 0.97}}, "structure": {"cell": {"a": 3.777, "c": 7.555}, "sites": [["La", "1a", 0, 0, 0], ["Ce", "1b", 0, 0, 0.5], ["Al", "2h", 0.5, 0.5, 0.2513], ["O", "1c", 0.5, 0.5, 0], ["O", "1d", 0.5, 0.5, 0.5], ["O", "4i", 0, 0.5, 0.2514]], "relaxed_in": "r²SCAN+U (U = 1 eV on Ce)", "starting_structure": "a calculated one from the Materials Project"}, "ground_state": {"method": "r²SCAN+U", "program": "dft", "energy_above_hull_meV_per_atom": 7, "band_gap_eV": 1.76, "magnetic_order": "ferromagnetic", "kind_of_order_is_decided_in_this_method": false}, "notes_on_the_results": {"notes": ["Both edges belong to the majority spin.", "HSE06's state is the lower of two that were found with the d or f orbitals filled differently, by 106 meV per atom.", "The remaining notes are on the crystal's structure and ground state.", "Another structure of this formula, one from the Materials Project in space group R32, lies 7 meV per atom below the crystal.", "The magnetic order is undecided, since the lowest states are too close to rank with confidence.", "The gap depends on the order: in r²SCAN+U and on the same k-points, another state, with opposed spins and no net moment, has a gap that is 0.16 eV wider."]}, "run_times": {"this_property": ["HSE06 single point with band energies, 2 runs (10 atoms, 64 k-points, bands at 1 k-point, spin-polarised): 40 to 66 s each on 16 vCPUs (Intel Xeon).", "PBEsol+U single point, 4 runs (10 atoms, 32 k-points, spin-polarised): 8 to 20 s each on 4 vCPUs (Intel Xeon), summing to 52 s.", "PBEsol+U search for the lowest filling of the orbitals (10 atoms, 32 k-points, spin-polarised, light settings): 45 s on 4 vCPUs (Intel Xeon).", "Together these used 35 vCPU-minutes."]}}